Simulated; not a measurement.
{"formula": "LaBi2O4Br", "space_group": "P4/mmm", "property": "Bader charges", "method": {"name": "r²SCAN, with Bader's analysis of the density", "program": "our DFT code", "known_error": "In our tests on over 100 crystals, our DFT code's and VASP's mean charges of an element differed by 0.01 e in the median, and by about 0.3 e at most, in perchlorates, where our DFT code's match a calculation with all the electrons."}, "notes": ["A Bader charge is not an oxidation state: in a salt it's usually smaller, and in an alloy it also counts how the atoms share the space.", "Our own script averages the atoms' charges, and gives any maximum of the density on a bond between two like atoms of a non-metal or metalloid to those atoms.", "The values leave out spin–orbit coupling.", "The remaining notes are on the crystal's structure and ground state.", "The gap in r²SCAN is typically 20 to 30% too narrow, by our tests.", "With spin–orbit coupling a gap in r²SCAN is usually too narrow, so it needn't be nearer the real one than the gap without."], "structure": {"cell": {"a": 3.974, "c": 9.403}, "sites": [["La", "1a", 0, 0, 0], ["Bi", "2h", 0.5, 0.5, 0.274], ["O", "4i", 0, 0.5, 0.1612], ["Br", "1b", 0, 0, 0.5]], "relaxed_in": "r²SCAN", "starting_structure": "a calculated one, made by putting other elements into a structure from the Materials Project or the Crystallography Open Database and relaxing it with the learned potential PET-OMat"}, "values": {"mean_charges_e": {"La": 2.19, "Bi": 1.87, "O": -1.3, "Br": -0.72}, "mean_basin_volumes_Å3": {"La": 17.6, "Bi": 20.7, "O": 13.9, "Br": 34.0}}, "ground_state": {"method": "r²SCAN", "program": "our DFT code", "energy_above_hull_meV_per_atom": 0, "magnetic_order": "none"}, "run_times": {"this_property": ["Our DFT code, r²SCAN single point with Bader charges (8 atoms, 256 k-points): 8 s on 4 vCPUs (AMD EPYC)."]}}